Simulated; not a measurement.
{"formula": "Ba2AgAu6Sn", "space_group": "C2/m", "property": "orbital make-up of the electronic states", "method": {"name": "r²SCAN, with Löwdin's projections of the states", "program": "our DFT code", "known_error": "In our tests on 61 crystals, our DFT code and VASP agreed within 0.05 eV on a centre and 1 point on a share nine times in ten, but another choice of orbitals often changes a share by 10 to 60% of itself, and typically moves a centre by 0.1 eV, or by 0.3 for an early metal's d and 0.7 for a metal's p."}, "notes": ["Our DFT code projects the states on free atoms' orbitals, made orthogonal by Löwdin's method, and our own script averages over energy, so counts and shares are approximate.", "A shell's centre is the mean energy of the middle 80% of its filled states, over all its element's atoms, and its marks are the means around their 10% and 90% points. Its count includes its share of the bonds, so a formally empty shell has one too.", "Energies are from the Fermi level, and states are counted down to −12 eV, or −17 for Ba 5p, Sn 5s and Sn 5p. A shell may have gaps between its marks, so its centre is a mean and needn't be a level. Weight in a distant band can pull a mark far out, and the centre too.", "Densities of states are of both spins, and are converged to about 5%, except beside narrow peaks and in dips. Those at the Fermi level are averaged over about 0.1 eV, so beside a steep edge they take in its tail.", "The empty d shell of Ba is projected on for the shares, and not for the counts.", "The d shell of Ba is wide enough to take in part of the neighbours' states, so its weight at the Fermi level can be too high.", "These states are calculated without spin–orbit coupling, which would split Au 5d, Ba 5p and Sn 5p."], "caution": "Some of these results are doubtful; see the notes after them.", "structure": {"cell": {"a": 13.399, "b": 5.655, "c": 9.446, "beta": 133.07}, "sites": [["Ba", "4i", 0.2578, 0, 0.8029], ["Ag", "2a", 0, 0, 0], ["Au", "4i", 0.2456, 0, 0.3957], ["Au", "8j", 0.0099, 0.2472, 0.2609], ["Sn", "2d", 0, 0.5, 0.5]], "relaxed_in": "r²SCAN", "starting_structure": "a calculated one from the Alexandria database"}, "values": {"filled_shells": {"Ba 5p": {"electrons_per_atom": 6.0, "centre_eV": -13.98, "lower_mark_eV": -14.1, "upper_mark_eV": -13.9}, "Ag 4d": {"electrons_per_atom": 9.9, "centre_eV": -4.71, "lower_mark_eV": -6.1, "upper_mark_eV": -3.4}, "Au 5d": {"electrons_per_atom": 9.8, "centre_eV": -4.43, "lower_mark_eV": -5.9, "upper_mark_eV": -3.1}, "Sn 5s": {"electrons_per_atom": 1.7, "centre_eV": -7.42, "lower_mark_eV": -9.3, "upper_mark_eV": -1.3}, "Sn 5p": {"electrons_per_atom": 3.2, "centre_eV": -3.06, "lower_mark_eV": -6.7, "upper_mark_eV": -0.4}}, "states_at_the_fermi_level_per_eV_per_atom": 0.33, "mean_states_per_eV_per_atom_in_ranges_from_the_fermi_level": {"−1.5 to 0 eV": 0.34, "−0.3 to 0 eV": 0.39, "0 to 0.3 eV": 0.31, "0 to 1.5 eV": 0.46}, "shares_at_the_fermi_level_percent": {"Ba 5d": 28, "Sn 5p": 14, "Au 5d": 12, "Sn 5s": 2, "Ag 4d": 1, "the rest": 42}, "states_at_the_fermi_level_per_eV_per_atom_of_its_element": {"Ba 5d": 0.45, "Ag 4d": 0.049, "Au 5d": 0.069, "Sn 5s": 0.078, "Sn 5p": 0.46}}, "ground_state": {"method": "r²SCAN", "program": "our DFT code", "energy_above_hull_meV_per_atom": 80, "magnetic_order": "none"}, "notes_on_the_results": {"notes": ["Within 1.5 eV of the Fermi level the density of states, per eV and atom and averaged over about 0.1 eV, is highest (0.63) at +1.00 eV. Within 1.5 eV of the Fermi level it is lowest (0.23) at −1.15 eV.", "The rest of the states lies in shells that aren't named, such as most elements' outer s, or in no orbital, as between the atoms. At the Fermi level it is so large that the named shells are a poor description. Most metals' empty p shells aren't projected on, so their neighbours' counts and shares take in part of that weight."]}, "run_times": {"this_property": ["Our DFT code, r²SCAN single point with density of states, 2 runs (10 atoms, 7×7×7 k-mesh, 14×14×14 k-mesh for the density of states): 79 to 80 s each on 16 vCPUs (AMD EPYC).", "Of these, the runs added for the analysis of the shells (methods run: r²SCAN) used 21 vCPU-minutes.", "Of these, the runs added for the analysis of the Fermi level (methods run: r²SCAN) used 21 vCPU-minutes.", "A calculation may also rest on runs that weren't added for it."]}}